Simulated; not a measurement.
{"formula": "PbGaTaO5", "space_group": "C2/c", "property": "electric field gradients and quadrupole couplings", "method": {"name": "r²SCAN", "program": "dft", "known_error": "In our tests on 74 crystals, 83 quadrupole couplings of various elements lay typically 10% from the measured ones, and within 25% four times in five, though small ones can be far off."}, "notes": ["The gradients are for atoms at rest. Vzz is the tensor's principal value of largest size. A coupling is the size of eQVzz/h, for the isotope's tabulated quadrupole moment Q (Stone, IAEA, INDC(NDS)-0833, 2021). A site's number counts its element's sites in the structure's order.", "Spin–orbit coupling is left out, which can move the gradients at and beside Pb and Ta. In our tests it moved some heavy elements' by next to nothing, and Bi's in Bi₂Se₃ by over half.", "We haven't compared a gradient at Pb with measurement, so the known error doesn't cover it.", "The remaining notes are on the crystal's structure and ground state.", "In a wide-gap oxide of Ti, V, Nb, Ta, Mo or W, the gap in r²SCAN is typically 0 to 15% below the measured edge of absorption, by our tests.", "With spin–orbit coupling a gap in r²SCAN is usually too narrow, so it needn't be nearer the real one than the gap without."], "values": {"sites": {"Pb": {"Vzz_1e21_V_per_m2": 22.4, "asymmetry": 0.32}, "Ga": {"Vzz_1e21_V_per_m2": -1.54, "asymmetry": 0.7, "Vzz_axis": "along b", "isotope": "69Ga", "quadrupole_coupling_size_MHz": 6.38, "highest_NQR_line_MHz": 3.44}, "Ta": {"Vzz_1e21_V_per_m2": 13.3, "asymmetry": 0.43, "isotope": "181Ta", "quadrupole_coupling_size_MHz": 1020, "highest_NQR_line_MHz": 214}, "O1": {"Vzz_1e21_V_per_m2": -2.54, "asymmetry": 0.34, "isotope": "17O", "quadrupole_coupling_size_MHz": 1.57, "highest_NQR_line_MHz": 0.462}, "O2": {"Vzz_1e21_V_per_m2": 4.97, "asymmetry": 0.16, "isotope": "17O", "quadrupole_coupling_size_MHz": 3.08, "highest_NQR_line_MHz": 0.919}, "O3": {"Vzz_1e21_V_per_m2": 5.37, "asymmetry": 0.34, "isotope": "17O", "quadrupole_coupling_size_MHz": 3.32, "highest_NQR_line_MHz": 0.976}}}, "structure": {"cell": {"a": 6.983, "b": 9.288, "c": 7.516, "beta": 114.39}, "sites": [["Pb", "4e", 0, 0.3277, 0.25], ["Ga", "4e", 0, 0.6856, 0.25], ["Ta", "4a", 0, 0, 0], ["O", "4e", 0, 0.0612, 0.25], ["O", "8f", 0.0946, 0.2002, 0.6013], ["O", "8f", 0.2043, 0.4377, 0.9111]], "relaxed_in": "r²SCAN", "starting_structure": "a calculated one from the Alexandria database"}, "ground_state": {"method": "r²SCAN", "program": "dft", "energy_above_hull_meV_per_atom": 22, "magnetic_order": "none"}, "notes_on_the_results": {"notes": ["By Löwdin's projections, Ga's p orbital along the axis of Vzz holds 0.44 electrons, and the two across it 0.43 each on average. These counts move charge from anions to cations, so they compare only between sites with like neighbours, and to about 0.03 electron. In our tests an imbalance of under 0.2 electron followed the gradient poorly."]}, "run_times": {"this_property": ["r²SCAN single point with electric field gradients (16 atoms, 175 k-points): 10 s on 16 vCPUs (Intel Xeon).", "r²SCAN single point (16 atoms, 175 k-points): 6 s on 16 vCPUs (AMD EPYC).", "Together these used 4.3 vCPU-minutes."]}}